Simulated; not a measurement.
{"formula": "MnIn2Se3S", "space_group": "P1", "property": "lattice thermal conductivity", "of": {"temperature_K": 600}, "method": {"name": "the phonons' Boltzmann equation with three-phonon, four-phonon and isotope scattering but none by spins, and wave-like tunnelling between branches, on forces from r²SCAN+rVV10", "program": "The DFT code, phono3py 4.13 and FourPhonon 1.3, with our own scripts for the force constants", "known_error": "In our test of r²SCAN near 300 K on 44 crystals that are bonded in three dimensions, it lay typically 13% above single crystals' measured values and 50% above polycrystals', and one in ten was off by a factor of 2. None of those was a metal or a magnet, or held hydrogen."}, "notes": ["Se and S are ordered here on sites with like surroundings, over which a real sample may mix them at random. The conductivity is the ordered model's. Scattering by disorder is left out, so the disordered alloy's may be several times lower, above all where it mixes unlike masses.", "The conductivity is a mean over directions, for the perfect lattice as it is at 0 K, whether or not that survives to this temperature.", "The force constants were fitted to the forces in 142 randomly displaced supercells, with Born charges found by perturbation theory with PBEsol+U, on the crystal as relaxed in that, with a U of 3.9 eV on Mn.", "The forces are those of the antiferromagnetic state that was calculated, at 0 K. Heat that the spins carry is left out, and so is their scattering of phonons. That scattering would lower the lattice's part, above all where the spins are disordered. In our test at 300 K, MnF₂, MnO and MnTe, and NiO and Fe₂O₃ with a U, came out at 0.7 to 1.4 times their measured conductivities, but Cr₂O₃ at 3.4 times.", "The strongest bonds set the cubic forces' share, which says little of a loosely held atom.", "The carriers' medians are weighted by the heat that each mode carries, and that of the free path needn't be the product of the other two. These medians follow whichever modes still carry the heat, so more scattering can raise them.", "Branches are counted from the lowest at each wavevector.", "The phonons' mesh has 1,521 wavevectors, and a listed mode's share of the heat is that of all its equivalent wavevectors together. The modes nearest Γ also stand for the longer waves that the mesh misses, so their shares, and those of the lowest frequencies, depend on the mesh. The four-phonon rates are sampled at random, so the lifetime and share of a mode that is scattered mostly that way can be far off.", "Tunnelling between branches is in the conductivity, and is left out of the shares of the heat and of the medians.", "An element's sites are numbered in the order in which the structure lists them.", "The heat capacity and the diffusivity too are the vibrations' alone.", "Wavevectors q are in the reciprocal axes of the conventional cell.", "The remaining notes are on the crystal's structure and ground state.", "Without a U, the gap in r²SCAN+rVV10 of a compound with moments on an open d shell can be several times too narrow.", "r²SCAN+rVV10 can choose the wrong magnetic order, or give one to a crystal that really has none."], "values": {"conductivity_W_per_m_K": 2.0, "conductivity_by_axis_W_per_m_K": {"a": 1.7, "b": 1.8, "c": 2.2}, "principal_conductivities_W_per_m_K": [1.7, 1.8, 2.4], "isotopically_pure_conductivity_W_per_m_K": 2.0, "conductivity_in_100_nm_grains_W_per_m_K": 1.4, "conductivity_by_axis_within_one_100_nm_grain_W_per_m_K": {"a": 1.2, "b": 1.2, "c": 1.6}, "frequency_below_which_heat_is_carried_in_100_nm_grains_cm-1": {"50%": 36, "90%": 66}, "percent_of_heat_by_the_lowest_three_branches_in_100_nm_grains": 86, "lattice_thermal_diffusivity_mm2_per_s": 1.3, "isochoric_heat_capacity_MJ_per_m3_K": 1.52, "heat_carriers": {"median_free_path_nm": 35, "median_speed_km_per_s": 1.9, "median_lifetime_ps": 16, "percent_of_heat_capacity_that_carries_half_the_heat": 1.0}, "frequency_below_which_heat_is_carried_cm-1": {"50%": 31, "90%": 56}, "percent_of_heat_by_frequency_cm-1": {"0 to 10": 5, "10 to 20": 19, "20 to 30": 23, "30 to 40": 24, "40 to 50": 15, "50 to 60": 6, "60 to 70": 3, "70 to 80": 2, "over 80": 4}, "percent_of_heat_by_branch": {"1": 33, "2": 32, "3": 26, "4": 2, "5": 2, "6": 1, "7 to 21": 5}, "modes_that_carry_the_most_heat": [{"branch": 3, "at": "q = (1/13, 0, 0)", "equivalent_wavevectors": 2, "frequency_cm-1": 16, "speed_km_per_s": 3.3, "lifetime_ps": 65, "percent_of_heat": 1.9}, {"branch": 1, "at": "q = (1/13, 0, 0)", "equivalent_wavevectors": 2, "frequency_cm-1": 8, "speed_km_per_s": 2.3, "lifetime_ps": 120, "percent_of_heat": 1.7}, {"branch": 3, "at": "q = (0, 1/13, 0)", "equivalent_wavevectors": 2, "frequency_cm-1": 16, "speed_km_per_s": 3.2, "lifetime_ps": 61, "percent_of_heat": 1.6}, {"branch": 1, "at": "q = (0, 1/13, 0)", "equivalent_wavevectors": 2, "frequency_cm-1": 8, "speed_km_per_s": 2.2, "lifetime_ps": 120, "percent_of_heat": 1.5}, {"branch": 3, "at": "q = (0, 1/13, 1/9)", "equivalent_wavevectors": 2, "frequency_cm-1": 22, "speed_km_per_s": 3.5, "lifetime_ps": 32, "percent_of_heat": 1.2}, {"branch": 3, "at": "q = (0, 0, 1/9)", "equivalent_wavevectors": 2, "frequency_cm-1": 21, "speed_km_per_s": 3.2, "lifetime_ps": 39, "percent_of_heat": 1.1}, {"branch": 3, "at": "q = (1/13, 0, 1/9)", "equivalent_wavevectors": 2, "frequency_cm-1": 23, "speed_km_per_s": 3.5, "lifetime_ps": 30, "percent_of_heat": 1.1}, {"branch": 2, "at": "q = (0, 1/13, 0)", "equivalent_wavevectors": 2, "frequency_cm-1": 11, "speed_km_per_s": 2.4, "lifetime_ps": 72, "percent_of_heat": 1.1}], "heat_capacity_weighted_anharmonic_linewidth_percent_of_frequency": 3.4, "that_linewidth_without_four_phonon_scattering_percent": 2.2, "cubic_forces_at_classical_thermal_displacements_percent_of_harmonic": 29, "four_phonon_percent_of_heat_carrying_phonons_scattering": 20, "tunnelling_percent_of_conductivity": 5}, "structure": {"cell": {"a": 5.716, "b": 5.747, "c": 6.998, "alpha": 65.81, "beta": 66.05, "gamma": 89.72}, "sites": [["Mn", "1a", 0, 0, 0], ["In", "1a", 0.2412, 0.7553, 0.5105], ["In", "1a", 0.4861, 0.5055, 0.0067], ["Se", "1a", 0.0746, 0.1372, 0.2755], ["Se", "1a", 0.6351, 0.6019, 0.2749], ["Se", "1a", 0.8556, 0.3611, 0.7379], ["S", "1a", 0.3727, 0.8924, 0.7531]], "relaxed_in": "r²SCAN+rVV10", "starting_structure": "a calculated one from the Open Quantum Materials Database"}, "ground_state": {"method": "r²SCAN+rVV10", "program": "dft", "energy_above_hull_meV_per_atom": 24, "magnetic_order": "antiferromagnetic"}, "notes_on_the_results": {"notes": ["The direction of the lowest principal value lies 40° from a.", "The conductivity would be 26% higher without four-phonon scattering, and unchanged in the relaxation-time approximation.", "Our own correction for the longest sound waves, which phono3py's mesh samples poorly, gives 11% of the conductivity.", "The grains' walls are taken to scatter every phonon. The conductivity in grains includes 0.10 W/(m K) of tunnelling, which was calculated again with the walls' scattering added to the modes' widths. The values by axis within one grain include tunnelling.", "Tunnelling isn't calculated again for the mean values without four-phonon scattering and with one isotope of each element, but is held at 0.10 W/(m K).", "By the fitted force constants, the lowest optical mode at Γ is 66 cm⁻¹, with 46% of its kinetic energy on Se (18% on Se2 and 16% on Se1), 38% on In (22% on In2 and 16% on In1) and 13% on Mn; and the lowest mode of the waves that double the cell, at q = (1/2, 1/2, 1/2), is 31 cm⁻¹, with 49% of its kinetic energy on In (31% on In1 and 18% on In2) and 42% on Se (17% on Se1 and 17% on Se2). Under 40 cm⁻¹ the fit can be off by tens of cm⁻¹, and can hide a weak instability. A mode can be low because its atoms are heavy, so these shares needn't show which atom is held most loosely.", "A separate calculation of its harmonic spectrum, by frozen waves, found no imaginary mode at its own wavevectors."]}, "run_times": {"this_property": ["Drawing of randomly displaced supercells: 1 s on 4 vCPUs (Intel Xeon).", "r²SCAN+rVV10 single point, 146 runs (spin-polarised): from 13 s (42 atoms, 6 k-points) to 1.8 min (70 atoms, 12 k-points) on 16 vCPUs, summing to 1.7 h.", "PBEsol+U single point (14 atoms, 30 k-points, spin-polarised): 23 s on 4 vCPUs (AMD EPYC).", "PBEsol+U single point (14 atoms, 120 k-points, spin-polarised): 23 s on 16 vCPUs (AMD EPYC).", "PBEsol+U relaxation (14 atoms, 30 k-points, spin-polarised, 5 steps): 17 s on 16 vCPUs (AMD EPYC).", "PBEsol+U single point with band energies, 3 runs (14 atoms, 120 k-points, spin-polarised): from 23 s (bands at 14 k-points) to 53 s (bands at 15 k-points) on 16 vCPUs, summing to 2.1 min.", "PBEsol+U DFPT permittivity and Born charges with their ground state (14 atoms, 72 k-points, 140-point k-mesh for the density and further k-points of its own for the field's response, spin-polarised): 3.7 min on 16 vCPUs (AMD EPYC).", "phono3py and FourPhonon, phonon Boltzmann transport with three-phonon scattering and randomly sampled four-phonon processes, after a fit of force constants to given forces (7 atoms, 1,521 three-phonon q-points): 11 min on 16 vCPUs (AMD EPYC).", "Together these used 31 vCPU-hours."]}}